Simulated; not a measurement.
{"formula": "NaTl2TiBr6", "space_group": "P-1", "property": "effective masses", "method": {"name": "r²SCAN+U+rVV10 without spin–orbit coupling or phonons, as the bare bands' conductivity masses, averaged over each edge's carriers at 300 K", "program": "The DFT code and BoltzTraP2 26.3.1"}, "notes": ["A carrier's mass is the harmonic mean over directions.", "The distance to the next band is the least at one k-point, among the states within 0.1 eV of the edge.", "A density-of-states mass is that of one band with both spins which would hold as many carriers.", "The moments are held in their order, which a real crystal may have lost at 300 K. Another order, even of nearly the same energy, can halve or double a heavy mass.", "These masses can depend strongly on the U, and with the same U two codes differed by a quarter in one of our tests. Real carriers in such a crystal may hop as small polarons, which are left out.", "Coordinates of k are in the reciprocal axes of the conventional cell.", "The remaining notes are on the crystal's structure and ground state.", "In our tests on five chlorides and bromides, the gap in r²SCAN with a U was up to 1.5 eV too narrow.", "r²SCAN+U+rVV10 can choose the wrong magnetic order, or give one to a crystal that really has none.", "A U can give moments to a compound with one d electron that really has none, as it does the metal SrVO₃, and VO₂, whose ions really pair.", "With a U, an order of the d orbitals can distort a crystal far more than it really does."], "caution": "Some of these results are doubtful; see the notes after them.", "values": {"electron_mass_mₑ": 4.2, "electron_masses_by_direction_mₑ": {"at 5° from a": 2.2, "at 13° from c": 7.1, "at 13° from the normal to the ac plane": 7.5}, "electron_density_of_states_mass_mₑ": 2.6, "effective_density_of_conduction_states_at_300_K_per_cm3": 1.1e+20, "conduction_bottom_at": "Γ", "distance_to_the_next_conduction_band_of_its_spin_eV": 0.01, "distance_to_the_conduction_bottom_of_the_other_spin_eV": 0.64, "hole_mass_mₑ": 3.5, "hole_masses_by_direction_mₑ": {"at 11° from b": 1.8, "at 15° from the normal to the ab plane": 5.5, "at 11° from the normal to the bc plane": 7.9}, "hole_density_of_states_mass_mₑ": 3.7, "effective_density_of_valence_states_at_300_K_per_cm3": 1.8e+20, "valence_top_at": "near k = (0.6, −0.59, 0.35)", "distance_to_the_next_valence_band_of_its_spin_eV": 0.86, "distance_to_the_valence_top_of_the_other_spin_eV": 0.9}, "structure": {"cell": {"a": 7.363, "b": 7.441, "c": 7.498, "alpha": 119.47, "beta": 90.85, "gamma": 117.45}, "sites": [["Na", "1a", 0, 0, 0], ["Tl", "2i", 0.2646, 0.5069, 0.7389], ["Ti", "1f", 0.5, 0, 0.5], ["Br", "2i", 0.1814, 0.9546, 0.3001], ["Br", "2i", 0.2905, 0.5235, 0.3011], ["Br", "2i", 0.3327, 0.0236, 0.8068]], "relaxed_in": "r²SCAN+U+rVV10 (U = 1.4 eV on Ti)", "starting_structure": "a calculated one from the Alexandria database"}, "ground_state": {"method": "r²SCAN+U+rVV10", "program": "dft", "energy_above_hull_meV_per_atom": 3, "magnetic_order": "ferromagnetic", "kind_of_order_is_decided_in_this_method": false}, "notes_on_the_results": {"notes": ["The remaining notes are on the crystal's structure and ground state.", "The crystal's relaxation began in space group R3 with 10 atoms in the primitive cell, and didn't keep that symmetry.", "The magnetic order is undecided, since the lowest states are too close to rank with confidence. The spins lie 7.4 Å or more apart and hardly couple, so they would be paramagnetic at all but the lowest temperatures.", "The gap depends on the order: in r²SCAN+U+rVV10 and on the same k-points, another state, with opposed spins and no net moment, has a gap that is 0.13 eV wider."], "on_the_method": {"known_error": "We have no test on magnets or on bands as narrow as its electrons' and holes', whose masses depend strongly on the functional and the U, and whose real carriers often hop as small polarons."}}, "run_times": {"this_property": ["r²SCAN+U+rVV10 single point with band energies, 6 runs (10 atoms, 144 k-points, spin-polarised): from 19 s (bands at 1 k-point) to 44 s (bands at 320 k-points) on 16 vCPUs (Intel Xeon), summing to 3.1 min.", "BoltzTraP2, band interpolation and Boltzmann transport (10 atoms, 3 bands, 530 irreducible k-points): 10 s on 4 vCPUs (AMD EPYC).", "Together these used 51 vCPU-minutes."]}}